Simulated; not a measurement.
{"material": "amorphous SiO₂/largely crystalline HfO₂ with an oxide layer of 50% Pm and 50% Zr, at 3.6×10¹⁴ cations/cm²", "family": "thinner and thicker dipole layers between amorphous silica and largely crystalline hafnia", "design": {"dopant": "Pm", "codopant": "Zr", "share": 50, "cations": 4}, "added_cations_1e14_per_cm2": {"Pm": 1.81, "Zr": 1.81}, "method": "Learned potentials made this structure. NEP89 quenched the two films, and PET-MAD relaxed them, and then, with every mass set to 25 u, melted the middle of the stack at 5000 K, held it at 3200 K for 4.5 ps, cooled it to 1400 K in 9 ps and then to 100 K, and relaxed it. r²SCAN in our DFT code at 500 eV (PAW, Γ point, dipole correction) then relaxed it for up to 12 steps, towards 0.12 eV/Å. Atoms tagged 0 stayed where the potentials put them, and those tagged 2 moved as one body. The undoped stacks' and crystalline oxides' values were calculated beforehand in our DFT code, with the same PAW files. A threshold shift is the vacuum step of a blank, which is the same stack with a layer of HfO₂, less this stack's. The learned potential is poor for open 4f shells, so it melted La in place of Pm, and only the DFT relaxation tells the two apart. There Pm is trivalent, with its 4f electrons held in the core, so their levels are left out of the gap. The blank's layer has as many cations as this one. What HSE06 adds to the blank is taken from a blank with eight. No cell was tested for whether bonds still join the silica to the hafnia.", "check_against_measurements": "At this dose the method failed its check. With La, Al and Y, mean shifts from the blank were 0.165 V off, where predicting no shift gives 0.166, though the three came out in the measured order. From the stack with no layer, which wasn't the check's zero, they were 0.05 V off. The measured values were interpolated or scaled from other doses, and the other elements and quantities are unchecked at this one. No measured shift was compared for Pm. No measured shift was compared for Zr.", "limits": "There is no silicon channel, gate metal or fixed charge, and the layer was put at the interface by hand. The potentials have no explicit long-range electrostatics. PET-MAD's energies favour large dipoles more than r²SCAN's do, so it probably exaggerates differences between layers. The slab's free faces can set its gap. The melt's height is fixed by an assumed volume for each oxide, which the added thickness mostly repeats.", "note": "This is one small glass. Its step scatters from glass to glass by 0.6 to 1.2 V, depending on the layer, so only the mean of many is a prediction. A state's shares are as our DFT code divides it among the atoms, and another division would give other shares.", "caution": "Some of these results are doubtful; see the notes after them.", "zero_of_the_shifts": "The blank only adds HfO₂ to HfO₂, which should shift nothing, yet its vacuum step lies 0.21 ± 0.05 V from that of the stack with no layer, for an unknown cause. So the zero of these shifts is unsure by about that much, and those from the blank were mostly more negative than the measured ones.", "threshold_shift_of_all_cells_V": {"mean": -0.258, "standard_error": 0.069, "cells": 127, "mean_from_the_stack_with_no_layer": -0.045}, "r2SCAN": {"vacuum_step_hafnia_less_silica_eV": -1.81, "slab_gap_eV": 3.98, "highest_filled_state_shares": {"O": 0.94, "Si": 0.0, "Hf": 0.04, "Zr": 0.0, "Pm": 0.01}, "lowest_empty_state_shares": {"O": 0.43, "Si": 0.0, "Hf": 0.56, "Zr": 0.0, "Pm": 0.0}, "threshold_shift_V": -0.009, "largest_force_left_eV_per_angstrom": 0.101, "dopants": {"Pm": {"effective_coordination_number": 4.52, "oxygen_bond_angstrom": 2.347, "share_of_its_oxygens_on_Si": 0.45, "share_of_its_oxygens_on_Hf": 0.73}, "Zr": {"effective_coordination_number": 5.07, "oxygen_bond_angstrom": 2.072, "share_of_its_oxygens_on_Si": 0.45, "share_of_its_oxygens_on_Hf": 0.73}}, "Si_O_Si_bridges": 42, "oxygens_on_one_Si": 13, "O_O_bonds": 0}, "structure_from_the_learned_potentials": {"cell_angstrom": [10.5, 10.5, 28.0], "elements": "O O O Si O O Si Si O O O O O O Si O O Si Si O O O Si O O Si Si Si Si O O O Si Si O O O O O O O O O Si O Si O O O O O O Si Si Si O Si O Si O Si O O Si O Si Si O O O O O O O Hf Hf O O O Hf O O O Hf O Hf Hf O O O O Hf O Hf O O Hf O Hf O Hf O O Hf O Hf O O O O O O Hf O O O O Hf Hf Hf O O O O O Hf O Hf O O O Hf Hf Hf O O Hf O Hf O O O O O O O O Zr O O Pm O Pm Zr O", "tags": "01010100010011000111100111110000001010000111001100110011100000001111001121211112211112222111111121111222212212222111221122211112121121122122112111111111111", "positions_angstrom": [[1.491, 1.993, 8.757], [7.394, 7.143, 14.549], [9.067, 2.102, 5.251], [3.879, 7.953, 15.381], [9.126, 8.83, 7.409], [3.342, 4.862, 12.711], [10.117, 4.784, 8.133], [3.852, 3.66, 6.42], [1.049, 8.034, 7.475], [4.071, 0.243, 12.175], [8.272, 7.332, 5.408], [5.706, 0.946, 7.978], [7.425, 2.18, 9.666], [0.242, 10.154, 8.902], [5.2, 6.271, 7.035], [8.322, 10.027, 5.213], [3.523, 3.583, 7.98], [0.684, 0.945, 9.715], [2.321, 3.932, 11.951], [0.715, 4.229, 12.199], [7.858, 7.761, 10.706], [2.605, 4.09, 5.508], [10.39, 8.672, 8.411], [1.703, 0.471, 10.894], [8.69, 3.727, 11.481], [8.479, 2.196, 10.901], [6.73, 8.907, 10.594], [9.974, 4.68, 11.263], [1.323, 4.971, 5.882], [8.034, 4.657, 5.605], [4.728, 7.453, 6.029], [4.507, 6.543, 8.482], [7.152, 0.854, 8.729], [3.943, 8.838, 6.325], [3.314, 8.026, 10.53], [4.949, 4.838, 6.33], [10.249, 4.746, 9.7], [9.481, 3.463, 7.429], [6.614, 1.457, 5.532], [8.233, 0.871, 7.51], [0.058, 4.29, 5.143], [7.404, 10.19, 9.835], [2.714, 2.388, 12.424], [4.145, 7.988, 9.149], [1.112, 4.947, 7.51], [1.286, 8.006, 5.863], [9.93, 1.714, 10.358], [3.759, 1.842, 10.033], [4.82, 10.1, 5.898], [6.773, 6.34, 7.296], [7.633, 2.277, 17.071], [10.22, 7.665, 9.655], [9.26, 3.594, 5.812], [5.319, 1.043, 6.388], [2.799, 2.885, 9.208], [3.872, 4.523, 16.881], [3.08, 1.186, 11.357], [9.29, 6.03, 7.493], [9.034, 8.709, 5.784], [0.013, 8.662, 5.135], [8.076, 6.075, 6.412], [2.578, 8.879, 5.474], [1.52, 6.485, 5.385], [8.101, 0.973, 5.887], [6.101, 8.97, 12.114], [0.864, 7.146, 16.028], [9.421, 7.63, 11.055], [0.322, 5.711, 16.8], [3.565, 8.89, 7.904], [4.25, 2.17, 5.992], [4.947, 6.719, 15.719], [8.032, 1.334, 12.168], [6.877, 5.441, 22.159], [5.601, 8.562, 9.53], [4.165, 5.678, 22.259], [6.826, 7.022, 16.599], [0.135, 7.172, 14.576], [8.509, 7.38, 17.691], [0.252, 7.312, 19.133], [4.281, 1.776, 22.298], [8.189, 0.327, 22.301], [8.76, 0.057, 17.521], [5.116, 1.671, 16.612], [9.919, 9.055, 18.359], [2.477, 6.933, 15.929], [6.946, 7.369, 21.472], [1.383, 3.634, 20.69], [5.243, 7.391, 22.692], [10.463, 3.559, 22.278], [2.032, 9.266, 13.337], [0.033, 0.704, 14.018], [9.432, 5.85, 18.633], [9.56, 6.16, 11.806], [8.65, 1.287, 14.026], [8.251, 1.442, 19.931], [9.053, 3.918, 18.605], [9.539, 9.149, 22.094], [3.121, 7.192, 19.26], [4.109, 5.589, 18.598], [8.772, 3.172, 14.525], [1.679, 4.08, 16.95], [8.005, 8.127, 22.865], [8.292, 6.252, 20.328], [9.155, 5.178, 21.852], [5.672, 2.025, 20.865], [6.038, 3.527, 16.731], [2.695, 2.185, 21.217], [4.875, 5.466, 20.444], [4.61, 9.232, 14.429], [2.311, 5.091, 21.696], [2.96, 0.068, 22.458], [8.464, 9.082, 20.383], [6.367, 3.947, 20.71], [5.181, 3.701, 14.777], [3.372, 9.766, 20.11], [2.309, 4.374, 18.946], [10.238, 6.838, 22.338], [4.154, 9.005, 21.928], [3.756, 5.168, 14.667], [6.76, 0.406, 16.959], [4.612, 3.726, 22.773], [5.473, 0.086, 22.418], [8.0, 3.366, 21.757], [0.434, 8.561, 16.667], [0.679, 10.404, 18.957], [6.76, 9.006, 14.134], [0.579, 2.535, 17.215], [9.366, 1.87, 21.635], [5.883, 4.111, 18.702], [0.187, 0.421, 22.246], [2.11, 4.103, 15.041], [9.416, 1.987, 18.241], [6.809, 0.186, 20.792], [0.105, 9.233, 13.805], [3.781, 8.924, 16.753], [2.858, 7.419, 22.154], [1.668, 0.289, 20.725], [6.662, 0.677, 14.69], [1.275, 6.896, 20.947], [5.78, 8.84, 20.525], [0.256, 2.052, 20.092], [0.057, 5.185, 20.34], [0.817, 8.865, 21.061], [6.609, 9.011, 16.232], [5.546, 7.071, 18.248], [7.348, 5.082, 16.341], [3.609, 7.16, 13.816], [3.636, 8.676, 12.453], [8.606, 9.622, 14.221], [5.934, 10.395, 18.686], [8.945, 5.299, 14.458], [2.424, 4.0, 10.325], [4.404, 1.396, 14.457], [4.429, 8.812, 18.618], [9.984, 8.76, 12.011]]}, "structure_after_r2SCAN": {"cell_angstrom": [10.5, 10.5, 28.0], "elements": "O O O Si O O Si Si O O O O O O Si O O Si Si O O O Si O O Si Si Si Si O O O Si Si O O O O O O O O O Si O Si O O O O O O Si Si Si O Si O Si O Si O O Si O Si Si O O O O O O O Hf Hf O O O Hf O O O Hf O Hf Hf O O O O Hf O Hf O O Hf O Hf O Hf O O Hf O Hf O O O O O O Hf O O O O Hf Hf Hf O O O O O Hf O Hf O O O Hf Hf Hf O O Hf O Hf O O O O O O O O Zr O O Pm O Pm Zr O", "tags": "01010100010011000111100111110000001010000111001100110011100000001111001121211112211112222111111121111222212212222111221122211112121121122122112111111111111", "positions_angstrom": [[1.491, 1.993, 8.757], [7.133, 7.302, 14.468], [9.067, 2.102, 5.251], [3.706, 8.112, 15.327], [9.126, 8.83, 7.409], [3.229, 5.007, 12.651], [10.117, 4.784, 8.133], [3.852, 3.66, 6.42], [1.049, 8.034, 7.475], [3.978, 0.337, 12.245], [8.272, 7.332, 5.408], [5.706, 0.946, 7.978], [7.378, 2.196, 9.64], [0.261, 10.15, 8.913], [5.2, 6.271, 7.035], [8.322, 10.027, 5.213], [3.523, 3.583, 7.98], [0.655, 0.967, 9.708], [2.25, 4.018, 11.918], [0.648, 4.247, 12.156], [7.769, 7.755, 10.723], [2.605, 4.09, 5.508], [10.39, 8.672, 8.411], [1.647, 0.552, 10.938], [8.617, 3.779, 11.385], [8.442, 2.236, 10.86], [6.682, 8.937, 10.574], [9.906, 4.726, 11.247], [1.323, 4.971, 5.882], [8.034, 4.657, 5.605], [4.728, 7.453, 6.029], [4.507, 6.543, 8.482], [7.152, 0.854, 8.729], [3.943, 8.838, 6.325], [3.285, 8.056, 10.509], [4.949, 4.838, 6.33], [10.244, 4.81, 9.699], [9.481, 3.463, 7.429], [6.614, 1.457, 5.532], [8.233, 0.871, 7.51], [0.058, 4.29, 5.143], [7.412, 10.193, 9.829], [2.705, 2.501, 12.438], [4.134, 7.989, 9.14], [1.112, 4.947, 7.51], [1.286, 8.006, 5.863], [9.885, 1.746, 10.304], [3.738, 1.875, 10.058], [4.82, 10.1, 5.898], [6.773, 6.34, 7.296], [7.471, 2.455, 16.958], [10.165, 7.702, 9.679], [9.26, 3.594, 5.812], [5.319, 1.043, 6.388], [2.784, 2.902, 9.203], [3.703, 4.649, 16.8], [3.024, 1.273, 11.384], [9.29, 6.03, 7.493], [9.034, 8.709, 5.784], [0.013, 8.662, 5.135], [8.076, 6.075, 6.412], [2.578, 8.879, 5.474], [1.52, 6.485, 5.385], [8.101, 0.973, 5.887], [6.012, 9.086, 12.06], [0.643, 7.27, 15.928], [9.337, 7.669, 11.065], [0.163, 5.878, 16.767], [3.565, 8.89, 7.904], [4.25, 2.17, 5.992], [4.719, 6.856, 15.784], [8.005, 1.394, 12.145], [6.665, 5.646, 22.062], [5.584, 8.586, 9.488], [3.953, 5.883, 22.162], [6.629, 7.214, 16.549], [-0.165, 7.215, 14.52], [8.33, 7.573, 17.599], [0.058, 7.514, 19.03], [4.07, 1.981, 22.202], [7.977, 0.532, 22.204], [8.566, 0.239, 17.42], [4.95, 1.855, 16.512], [9.733, 9.239, 18.233], [2.254, 7.131, 15.744], [6.735, 7.574, 21.376], [1.171, 3.839, 20.593], [5.032, 7.596, 22.595], [10.251, 3.764, 22.182], [1.856, 9.228, 13.303], [-0.076, 0.824, 14.007], [9.235, 6.036, 18.542], [9.474, 6.194, 11.825], [8.56, 1.465, 14.02], [8.047, 1.637, 19.837], [8.89, 4.088, 18.521], [9.328, 9.354, 21.997], [2.931, 7.378, 19.156], [3.94, 5.795, 18.485], [8.648, 3.37, 14.361], [1.501, 4.223, 16.873], [7.794, 8.332, 22.769], [8.08, 6.456, 20.231], [8.943, 5.383, 21.756], [5.46, 2.23, 20.769], [5.881, 3.702, 16.65], [2.484, 2.39, 21.12], [4.663, 5.67, 20.347], [4.448, 9.385, 14.399], [2.099, 5.296, 21.599], [2.748, 0.272, 22.361], [8.252, 9.287, 20.287], [6.155, 4.152, 20.614], [5.056, 3.865, 14.679], [3.155, 9.966, 20.013], [2.118, 4.58, 18.857], [10.026, 7.043, 22.242], [3.943, 9.21, 21.832], [3.605, 5.31, 14.606], [6.572, 0.585, 16.883], [4.4, 3.931, 22.676], [5.261, 0.291, 22.322], [7.788, 3.57, 21.66], [0.223, 8.734, 16.489], [0.456, 10.612, 18.845], [6.608, 9.19, 14.066], [0.412, 2.675, 17.125], [9.154, 2.075, 21.539], [5.705, 4.303, 18.61], [-0.025, 0.626, 22.149], [1.942, 4.28, 14.974], [9.248, 2.155, 18.16], [6.597, 0.39, 20.696], [-0.057, 9.355, 13.826], [3.57, 9.062, 16.704], [2.646, 7.624, 22.058], [1.457, 0.494, 20.628], [6.532, 0.862, 14.606], [1.063, 7.101, 20.85], [5.568, 9.045, 20.429], [0.058, 2.246, 20.008], [-0.155, 5.387, 20.242], [0.605, 9.07, 20.965], [6.43, 9.189, 16.168], [5.4, 7.277, 18.231], [7.195, 5.276, 16.258], [3.611, 7.266, 13.748], [3.506, 8.769, 12.418], [8.46, 9.763, 14.227], [5.728, 10.616, 18.604], [8.643, 5.536, 14.363], [2.392, 4.029, 10.298], [4.398, 1.627, 14.329], [4.243, 9.01, 18.549], [9.828, 8.82, 12.036]]}, "notes_on_the_results": {"known_limit": "Where our DFT code holds a lanthanide's 4f shell in the core, it uses pslibrary's PAW files with an added f projector. That projector was set by agreement with VASP, so a repeat in VASP isn't wholly independent. "}, "run_times": ["melt and quench of 2 cells with the learned potential PET-MAD, 64 runs (155 atoms): 2,363 to 4,359 s each on 4 vCPUs (AMD EPYC, Intel Xeon).", "r²SCAN relaxation in our DFT code, 127 runs (155 atoms): 109 to 729 s each on 16 vCPUs (AMD EPYC, Intel Xeon).", "HSE06 single point in our DFT code, 4 runs (155 atoms): 402 to 594 s each on 16 vCPUs (AMD EPYC)."]}